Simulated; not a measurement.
{"formula": "Rb2KUS4", "space_group": "P2/m", "property": "altermagnetism and spin splitting", "method": {"name": "r²SCAN+rVV10", "program": "dft", "known_error": "Its classing of a given order agreed with a second analysis for all 137 antiferromagnets in our tests, so it is as sure as the calculated order and structure."}, "notes": ["The values leave out spin–orbit coupling.", "The remaining notes are on the crystal's structure and ground state.", "A partly filled 5f shell has several states in r²SCAN, and a calculation can end in one that is up to 0.1 eV per atom above the lowest, with another gap and another ranking of the magnetic orders.", "The moments on uranium are the spins alone, without the orbital moment, which opposes the spin and is usually as large or larger. The real moments on uranium, and their order, may be quite different, or they may vanish.", "r²SCAN puts the filled 5f levels of uranium too high and the empty ones too low, so the real gap may be much wider than r²SCAN's.", "With spin–orbit coupling a gap in r²SCAN+rVV10 is usually too narrow, so it needn't be nearer the real one than the gap without.", "r²SCAN+rVV10 can choose the wrong magnetic order, or give one to a crystal that really has none."], "values": {"is_altermagnet": false, "largest_spin_moment_within_a_sphere_μB": 1.18}, "structure": {"cell": {"a": 7.584, "b": 4.189, "c": 7.862, "beta": 108.01}, "sites": [["Rb", "1a", 0, 0, 0], ["Rb", "1e", 0.5, 0.5, 0], ["K", "1f", 0, 0.5, 0.5], ["U", "1g", 0.5, 0, 0.5], ["S", "2m", 0.2915, 0, 0.6959], ["S", "2n", 0.3021, 0.5, 0.3081]], "relaxed_in": "r²SCAN+rVV10", "starting_structure": "a calculated one from the Alexandria database"}, "ground_state": {"method": "r²SCAN+rVV10", "program": "dft", "energy_above_hull_meV_per_atom": 25, "magnetic_order": "antiferromagnetic"}, "notes_on_the_results": {"notes": ["In the calculated order, spins are opposed in all of the U–U pairs at 4.19 Å. The real crystal's pattern can be another.", "It isn't an altermagnet, since a translation takes one spin's atoms to the other's, which makes the two spins' bands the same at every k-point. None of the orders that were searched is one."]}}